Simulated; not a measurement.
{"material": "amorphous Ti₄₅Ni₃₂Ta₂₃", "family": "amorphous metals", "design": {"base": "Ti", "second": "Ta", "second_percent": 23, "third": "Ni", "third_percent": 32, "fourth": null, "fourth_percent": 0}, "nominal_atomic_percent": {"Ni": 32.0, "Ta": 23.0, "Ti": 45.0}, "method": "One cell of this glass, which learned potentials quenched from the melt and DFT then relaxed. One cell's values scatter about the glass's. So fast a quench leaves more disorder than a real glass has, and the composition may really crystallise or unmix. VASP then calculated the cells in r²SCAN at one k-point, without spin. A cell counts as relaxed if no force is over 0.15 eV/Å. A learned potential proposes how the ions follow a strain, and directions in which it slides are pinned. That can leave one cell's modulus a fifth too high. The moduli are Voigt's averages, an upper bound. Neighbours are counted within the mean of their solid-angle shells, and their means are over the atoms. The mean bond length averages each kind of bond's median. The formation energy is from the elements' crystals and molecules, whose runs had their own cutoff and k-meshes, with no correction.", "check_against_measurements": {"summary": "Against measurements on amorphous metals, this method's mean error, and its root-mean-square error in a change, were: density 3% high and 9% (31 cases); Young's modulus 9% low and 17% (58 cases, and 2 with no value). Over amorphous materials of all sorts, they were 1% high and 2% for 50 bond lengths, and 1% high and 13% for 53 coordination numbers. No formation energy or thermal conductivity was compared. Magnetisations were compared almost only for alloys rich in Fe, Co and Ni. The spins start parallel, so a dilute alloy can keep a moment here and really be no ferromagnet, as Co₄₅Y₅₅ did, with 0.12 T.", "properties": {"density": {"bar": "missed, with an error in a change of 9%, against a bar of 5.5% and 80% for predicting no change", "least_change_taken_as_resolved": "10%"}, "Young's modulus": {"bar": "missed, with an error in a change of 17% (20% among films), against a bar of 11% and 81% for predicting no change", "least_change_taken_as_resolved": "22%"}}}, "caution": "Some of these results are doubtful; see the notes after them.", "atoms_in_the_cell": {"Ni": 33, "Ta": 24, "Ti": 46}, "density_g_per_cm3": 9.043, "mean_coordination": 12.621, "mean_bond_length_angstrom": 2.793, "formation_energy_ev_per_atom": -0.112, "failures": ["It gave no elastic constants. The learned potential, which proposes the ions' moves, kept sliding into other minima."], "structure_from_the_learned_potential": {"cubic_cell_side_angstrom": 11.611, "positions_angstrom": {"Ni": [[5.473, 6.819, 1.554], [7.56, 8.105, 2.492], [4.128, 4.081, 6.139], [0.542, 3.435, 9.236], [1.291, 0.711, 6.578], [0.022, 5.55, 10.285], [2.839, 9.656, 3.161], [1.333, 9.197, 1.15], [4.824, 2.582, 3.997], [2.403, 5.724, 5.069], [10.295, 7.371, 5.765], [1.113, 4.219, 0.498], [0.012, 5.298, 5.325], [8.684, 1.237, 0.499], [5.708, 4.053, 1.821], [5.726, 10.893, 7.235], [11.049, 10.47, 9.579], [10.688, 3.735, 1.81], [9.074, 4.731, 10.663], [2.058, 9.832, 5.527], [9.226, 11.155, 4.192], [5.685, 7.441, 4.146], [4.761, 0.105, 2.919], [9.463, 0.707, 9.809], [3.707, 8.881, 0.594], [6.926, 9.655, 4.24], [0.997, 9.916, 7.779], [3.067, 0.439, 10.174], [8.36, 7.315, 7.47], [8.252, 6.416, 0.986], [9.939, 11.156, 1.799], [9.704, 8.854, 3.809], [3.117, 7.167, 2.509]], "Ta": [[8.968, 4.84, 5.973], [2.594, 4.816, 10.049], [9.863, 6.143, 3.396], [6.785, 0.632, 4.592], [5.151, 1.196, 9.067], [7.344, 2.755, 10.128], [6.189, 5.644, 6.138], [2.535, 0.458, 4.183], [8.413, 10.093, 6.215], [9.46, 2.923, 8.328], [2.005, 3.086, 4.883], [0.348, 10.513, 2.928], [11.321, 0.937, 4.672], [6.8, 3.024, 7.021], [11.339, 8.382, 10.872], [2.118, 9.822, 10.242], [6.665, 8.632, 11.552], [10.571, 2.696, 11.107], [4.507, 1.5, 6.145], [1.082, 7.459, 6.389], [6.198, 7.243, 8.946], [8.884, 7.258, 10.259], [1.488, 7.252, 9.04], [1.276, 4.992, 2.832]], "Ti": [[0.591, 0.954, 9.112], [3.776, 6.324, 7.49], [7.539, 10.681, 2.027], [9.875, 8.462, 1.508], [1.655, 4.857, 7.326], [7.818, 5.132, 8.564], [7.008, 0.025, 10.847], [0.011, 11.556, 0.125], [6.419, 5.468, 11.153], [3.523, 7.841, 4.934], [10.334, 0.027, 7.446], [7.869, 9.594, 8.883], [2.536, 11.486, 1.323], [0.637, 1.83, 2.242], [1.731, 6.894, 0.397], [7.057, 5.75, 3.145], [11.253, 9.812, 5.525], [2.831, 2.538, 8.156], [3.373, 8.816, 7.634], [8.332, 3.895, 1.339], [4.299, 5.066, 3.732], [10.691, 5.875, 0.767], [4.822, 11.211, 0.335], [5.138, 9.162, 2.464], [3.711, 5.164, 0.948], [9.035, 1.576, 2.855], [7.241, 3.366, 4.153], [7.62, 0.633, 7.908], [11.515, 2.895, 6.773], [8.975, 1.801, 5.749], [5.108, 4.304, 8.859], [10.445, 8.659, 7.972], [6.373, 1.724, 1.83], [4.041, 7.26, 10.468], [10.596, 3.475, 4.096], [10.67, 5.812, 8.067], [9.17, 10.216, 11.202], [4.651, 10.364, 5.145], [5.049, 9.854, 9.483], [8.023, 7.512, 5.04], [0.733, 7.737, 3.506], [3.295, 2.641, 2.222], [5.984, 8.513, 6.617], [1.901, 2.152, 11.26], [4.727, 2.765, 11.237], [3.105, 11.314, 7.674]]}}, "structure_relaxed_by_dft": {"cubic_cell_side_angstrom": 11.591, "positions_angstrom": {"Ni": [[5.394, 6.839, 1.498], [7.633, 8.103, 2.364], [4.072, 4.082, 6.242], [0.603, 3.346, 9.249], [1.006, 0.468, 6.638], [0.082, 5.466, 10.19], [2.917, 9.704, 3.169], [1.349, 9.143, 1.191], [5.141, 2.923, 4.177], [2.388, 5.722, 5.124], [10.254, 7.363, 5.713], [1.123, 4.22, 0.512], [0.009, 5.362, 5.361], [8.735, 1.117, 0.523], [5.69, 4.081, 1.773], [5.674, 10.712, 7.38], [10.909, 10.49, 9.611], [10.683, 3.622, 1.795], [9.104, 4.702, 10.519], [1.933, 9.873, 5.48], [9.158, 11.108, 4.324], [5.63, 7.473, 4.035], [4.855, 0.07, 3.027], [9.324, 0.685, 9.791], [3.666, 8.96, 0.581], [6.905, 9.633, 4.165], [0.933, 9.869, 7.833], [2.961, 0.448, 10.133], [8.283, 7.287, 7.384], [8.288, 6.419, 0.863], [9.972, 11.039, 1.983], [9.678, 8.87, 3.725], [3.13, 7.28, 2.472]], "Ta": [[9.017, 4.849, 5.941], [2.63, 4.785, 10.051], [9.794, 6.031, 3.282], [6.858, 0.681, 4.629], [5.06, 1.177, 9.078], [7.304, 2.731, 10.067], [6.179, 5.584, 5.989], [2.619, 0.492, 4.28], [8.243, 9.995, 6.301], [9.469, 2.944, 8.28], [2.084, 3.118, 4.891], [0.48, 10.437, 2.999], [11.324, 0.873, 4.579], [6.785, 3.062, 6.805], [11.25, 8.248, 10.608], [1.99, 9.827, 10.262], [6.64, 8.618, 11.473], [10.495, 2.658, 11.019], [4.597, 1.503, 6.098], [1.085, 7.506, 6.46], [6.136, 7.285, 8.908], [8.803, 7.197, 10.123], [1.609, 7.218, 9.044], [1.328, 4.997, 2.854]], "Ti": [[0.588, 0.863, 9.105], [3.802, 6.313, 7.387], [7.593, 10.675, 2.099], [10.262, 8.396, 1.529], [1.554, 4.838, 7.353], [7.704, 5.104, 8.462], [6.946, 0.03, 10.891], [11.533, 0.005, 0.248], [6.387, 5.487, 11.088], [3.428, 7.889, 4.926], [10.102, 11.583, 7.503], [7.842, 9.68, 8.991], [2.55, 11.523, 1.337], [0.846, 1.917, 2.309], [1.606, 6.878, 0.498], [6.988, 5.767, 2.984], [11.099, 9.773, 5.556], [2.763, 2.497, 8.045], [3.363, 8.832, 7.656], [8.292, 3.898, 1.215], [4.243, 5.174, 3.712], [10.648, 5.739, 0.68], [4.761, 11.351, 0.419], [5.162, 9.207, 2.402], [3.66, 5.151, 0.989], [9.134, 1.59, 2.796], [7.543, 3.433, 3.98], [7.46, 0.719, 7.842], [11.567, 2.779, 6.779], [9.056, 1.866, 5.704], [5.085, 4.222, 8.806], [10.296, 8.625, 7.929], [6.443, 1.736, 1.866], [4.025, 7.24, 10.565], [10.731, 3.502, 4.129], [10.617, 5.836, 8.106], [9.171, 10.156, 11.284], [4.73, 10.35, 5.208], [4.923, 9.876, 9.574], [8.004, 7.493, 4.912], [0.693, 7.669, 3.634], [3.512, 2.563, 2.347], [5.885, 8.346, 6.536], [1.914, 2.191, 11.263], [4.784, 2.763, 11.286], [3.037, 11.337, 7.5]]}}, "notes_on_the_results": {"known_limit": "This method's moduli of metallic glasses are probably too high for r²SCAN, because DFT's stresses are taken along the ions' moves that a learned potential proposes. "}, "run_times": ["melt and quench on the learned potential PET-MAD-S 1.6 (with VASP's single points, to correct its pressure), 6 runs (97 to 103 atoms): 5,191 to 7,500 s each on 4 vCPUs (AMD EPYC).", "r²SCAN relaxation in VASP, 6 runs (97 to 103 atoms): 1,438 to 6,743 s each on 16 vCPUs (AMD EPYC).", "r²SCAN elastic constants in VASP, 5 runs (97 to 103 atoms): 1,513 to 9,109 s each on 16 vCPUs (AMD EPYC).", "r²SCAN elastic constants in VASP, with no result: 2,751 s on 16 vCPUs (AMD EPYC)."]}